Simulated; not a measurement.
{"material": "amorphous SiO₂/largely crystalline HfO₂ with an oxide layer of 50% Al and 50% Ga", "family": "dipole layers between amorphous silica and largely crystalline hafnia", "design": {"dopant": "Ga", "codopant": "Al", "share": 50}, "added_cations_1e14_per_cm2": {"Al": 3.63, "Ga": 3.63}, "method": "Learned potentials made this structure. NEP89 quenched the two films, and PET-MAD relaxed them, and then, with every mass set to 25 u, melted the middle of the stack at 5000 K, held it at 3200 K for 4.5 ps, cooled it to 1400 K in 9 ps and then to 100 K, and relaxed it. r²SCAN at 500 eV (PAW, Γ point, dipole correction) then relaxed it for up to 12 steps, towards 0.12 eV/Å. Atoms tagged 0 stayed where the potentials put them, and those tagged 2 moved as one body. The undoped stacks' and crystalline oxides' values were calculated beforehand in the DFT code, with the same PAW files. A threshold shift is the vacuum step of a blank, which is the same stack with a layer of HfO₂, less this stack's.", "check_against_measurements": "This method missed its check: for six elements, differences between mean shifts were 0.32 V off, where 0.25 was allowed and predicting no change gives 0.44. That supports a large change's direction, and not its size. The other quantities are unchecked. Measured with Al alone, in other stacks: +40 mV for each 10¹⁴/cm² (Suarez-Segovia et al., IEEE Electron Device Letters), and +0.12 V for 0.56 nm of its oxide (Zheng et al., IEEE Transactions on Electron Devices, 2022). No measured shift was compared for Ga.", "limits": "There is no silicon channel, gate metal or fixed charge, and the layer was put at the interface by hand. The potentials have no explicit long-range electrostatics. PET-MAD's energies favour large dipoles more than r²SCAN's do, so it probably exaggerates differences between layers. The slab's free faces can set its gap. The melt's height is fixed by an assumed volume for each oxide, which the added thickness mostly repeats.", "note": "This is one small glass. Its step scatters from glass to glass by 0.6 to 1.2 V, depending on the layer, so only the mean of many is a prediction. A state's shares are as the DFT code divides it among the atoms, and another division would give other shares.", "zero_of_the_shifts": "The blank only adds HfO₂ to HfO₂, which should shift nothing, yet its vacuum step lies 0.26 ± 0.05 V from that of the stack with no layer, for an unknown cause. So the zero of these shifts is unsure by about that much, and those from the blank were mostly more negative than the measured ones.", "threshold_shift_of_all_cells_V": {"mean": 0.173, "standard_error": 0.076, "cells": 128, "mean_from_the_stack_with_no_layer": 0.437}, "r2SCAN": {"vacuum_step_hafnia_less_silica_eV": -1.569, "slab_gap_eV": 3.967, "highest_filled_state_shares": {"O": 0.94, "Si": 0.0, "Hf": 0.01, "Ga": 0.01, "Al": 0.04}, "lowest_empty_state_shares": {"O": 0.41, "Si": 0.0, "Hf": 0.58, "Ga": 0.01, "Al": 0.0}, "threshold_shift_V": 0.773, "largest_force_left_eV_per_angstrom": 0.234, "dopants": {"Al": {"effective_coordination_number": 3.89, "oxygen_bond_angstrom": 1.775, "share_of_its_oxygens_on_Si": 0.14, "share_of_its_oxygens_on_Hf": 0.64}, "Ga": {"effective_coordination_number": 4.08, "oxygen_bond_angstrom": 1.875, "share_of_its_oxygens_on_Si": 0.15, "share_of_its_oxygens_on_Hf": 0.62}}, "Si_O_Si_bridges": 46, "oxygens_on_one_Si": 4, "O_O_bonds": 0}, "structure_from_the_learned_potentials": {"cell_angstrom": [10.5, 10.5, 28.0], "elements": "O Si O O Si O O O Si O O O Si Si O O Si O O Si Si Si O O O O O O O Si Si O O Si O Si Si O Si O O O O O O O Si O O Si O Si O Si O Si O O O Si O O O Si O O Si Si O O O O O O Hf O O Hf O Hf O Hf O O Hf O O O O O O Hf O O Hf Hf O O Hf O Hf O O O O O O Hf Hf Hf O Hf O Hf Hf O Hf O O O O Hf O O O Hf Hf O O Hf O O O Hf O O Hf O O O Hf O O O Ga O O O Ga O Al O O Al O O O Ga Ga O Al Al O O", "tags": "11101001111001111000000001101101110011010000100011111010011010010000101122212222121121212211212111112211211111222112112211221221122212111222122111111111111111111111", "positions_angstrom": [[0.263, 8.658, 12.232], [9.703, 9.786, 11.729], [5.995, 6.203, 8.854], [5.727, 4.44, 7.093], [3.07, 7.999, 10.901], [9.86, 3.636, 5.693], [4.069, 10.345, 7.432], [7.766, 7.875, 10.288], [0.755, 1.826, 11.626], [6.859, 3.885, 9.476], [6.296, 7.672, 12.464], [3.89, 1.062, 5.089], [5.192, 7.603, 5.877], [6.091, 1.001, 10.668], [0.81, 5.159, 9.997], [3.222, 5.726, 8.871], [1.67, 6.208, 9.077], [2.062, 2.992, 5.442], [9.553, 6.292, 5.851], [6.739, 4.906, 8.25], [4.602, 10.347, 5.886], [10.162, 10.208, 6.319], [0.714, 2.523, 7.629], [4.682, 3.587, 5.005], [3.867, 2.398, 7.348], [7.257, 6.918, 15.404], [2.231, 1.379, 12.075], [0.279, 1.008, 5.522], [8.916, 2.305, 8.97], [8.567, 8.709, 9.152], [3.622, 2.554, 5.728], [1.782, 7.611, 9.922], [4.771, 1.241, 11.59], [7.118, 8.665, 11.568], [6.201, 0.14, 6.054], [4.479, 6.776, 8.721], [0.258, 7.397, 13.238], [0.634, 1.627, 10.031], [4.22, 1.172, 8.374], [3.154, 1.007, 9.577], [7.399, 4.626, 5.117], [4.439, 8.884, 5.179], [8.222, 4.952, 7.564], [5.248, 6.187, 5.082], [5.67, 1.277, 9.105], [1.017, 6.368, 7.558], [5.783, 4.693, 5.5], [9.318, 7.638, 8.187], [5.005, 2.735, 17.662], [0.008, 4.726, 11.348], [3.091, 9.552, 11.37], [3.327, 0.638, 11.157], [10.166, 0.764, 12.217], [8.778, 4.847, 6.017], [6.384, 9.94, 10.899], [7.301, 9.563, 6.557], [8.658, 9.953, 5.778], [0.601, 3.381, 12.067], [3.111, 6.995, 12.146], [10.303, 7.266, 6.942], [7.358, 1.953, 11.054], [10.142, 0.188, 7.873], [4.367, 7.405, 7.248], [8.092, 3.093, 10.13], [7.586, 9.566, 8.159], [0.325, 8.695, 6.289], [10.347, 1.604, 8.64], [0.586, 2.57, 6.014], [9.012, 4.191, 10.925], [6.732, 8.081, 6.154], [9.501, 9.686, 10.111], [4.356, 7.857, 9.907], [8.764, 9.454, 20.981], [5.264, 6.731, 21.18], [1.765, 8.205, 22.566], [5.359, 8.153, 17.268], [3.506, 1.809, 22.989], [0.011, 0.369, 21.459], [5.258, 4.202, 20.983], [0.011, 5.618, 21.466], [7.12, 2.981, 18.982], [5.267, 8.204, 22.57], [3.584, 5.157, 19.272], [10.463, 4.766, 15.297], [7.012, 0.367, 21.467], [1.406, 5.593, 17.387], [7.01, 1.807, 22.995], [7.052, 8.156, 19.171], [0.014, 9.5, 22.933], [1.762, 6.73, 21.178], [9.516, 7.463, 14.336], [8.805, 4.108, 18.772], [1.761, 1.481, 21.174], [8.45, 8.36, 17.087], [8.758, 2.954, 22.57], [1.572, 9.458, 18.824], [3.502, 10.217, 19.166], [7.076, 5.516, 19.279], [6.878, 1.758, 17.336], [10.287, 9.835, 15.55], [1.759, 2.953, 22.567], [7.018, 9.5, 22.943], [10.361, 2.02, 15.336], [8.999, 5.846, 17.357], [3.514, 7.061, 22.989], [2.897, 2.386, 19.111], [5.31, 0.263, 17.258], [5.395, 4.291, 18.812], [10.273, 1.437, 17.178], [3.38, 1.588, 17.437], [0.011, 1.806, 22.991], [3.512, 5.618, 21.464], [8.763, 6.731, 21.179], [1.697, 9.359, 15.585], [1.821, 4.056, 18.82], [8.761, 1.484, 21.177], [5.163, 9.363, 15.628], [10.464, 8.091, 18.831], [3.516, 9.503, 22.941], [0.016, 7.058, 22.994], [1.585, 0.415, 17.287], [8.705, 9.415, 18.82], [5.27, 9.451, 20.984], [5.262, 1.48, 21.181], [2.702, 5.309, 14.686], [8.765, 8.204, 22.567], [7.012, 5.616, 21.468], [10.486, 5.348, 19.418], [2.035, 8.364, 17.199], [3.512, 0.367, 21.464], [7.002, 4.249, 22.944], [1.768, 9.452, 20.98], [8.544, 0.459, 17.402], [5.258, 2.955, 22.569], [6.967, 0.196, 19.327], [10.44, 0.123, 19.272], [5.445, 9.453, 18.886], [8.753, 4.203, 20.986], [7.016, 7.057, 22.995], [1.759, 4.202, 20.984], [7.034, 6.871, 17.545], [0.004, 4.249, 22.94], [3.507, 4.252, 22.941], [6.02, 5.11, 16.999], [8.923, 5.944, 15.272], [3.417, 10.399, 15.41], [6.461, 2.403, 15.548], [2.246, 3.216, 16.781], [6.242, 4.176, 15.242], [5.414, 5.114, 13.965], [3.147, 6.721, 13.869], [8.068, 4.407, 14.658], [8.658, 3.042, 16.973], [1.668, 4.696, 15.854], [0.034, 2.916, 18.621], [0.083, 5.981, 12.428], [4.453, 7.765, 14.58], [8.633, 9.026, 15.341], [6.027, 6.785, 13.99], [1.584, 7.734, 14.204], [9.339, 3.387, 15.314], [0.069, 6.506, 18.076], [8.324, 9.358, 12.459], [6.971, 9.7, 15.0]]}, "structure_after_r2SCAN": {"cell_angstrom": [10.5, 10.5, 28.0], "elements": "O Si O O Si O O O Si O O O Si Si O O Si O O Si Si Si O O O O O O O Si Si O O Si O Si Si O Si O O O O O O O Si O O Si O Si O Si O Si O O O Si O O O Si O O Si Si O O O O O O Hf O O Hf O Hf O Hf O O Hf O O O O O O Hf O O Hf Hf O O Hf O Hf O O O O O O Hf Hf Hf O Hf O Hf Hf O Hf O O O O Hf O O O Hf Hf O O Hf O O O Hf O O Hf O O O Hf O O O Ga O O O Ga O Al O O Al O O O Ga Ga O Al Al O O", "tags": "11101001111001111000000001101101110011010000100011111010011010010000101122212222121121212211212111112211211111222112112211221221122212111222122111111111111111111111", "positions_angstrom": [[0.121, 8.577, 12.238], [9.624, 9.747, 11.725], [5.996, 6.202, 8.862], [5.727, 4.44, 7.093], [2.992, 7.915, 10.885], [9.86, 3.636, 5.693], [4.069, 10.345, 7.432], [7.781, 7.829, 10.257], [0.746, 1.755, 11.609], [6.825, 3.854, 9.45], [6.12, 7.668, 12.251], [3.89, 1.062, 5.089], [5.192, 7.603, 5.877], [6.061, 0.972, 10.645], [0.809, 5.065, 9.916], [3.229, 5.711, 8.862], [1.666, 6.164, 9.054], [2.062, 2.992, 5.442], [9.553, 6.292, 5.851], [6.739, 4.906, 8.25], [4.602, 10.347, 5.886], [10.162, 10.208, 6.319], [0.714, 2.523, 7.629], [4.682, 3.587, 5.005], [3.867, 2.398, 7.348], [6.836, 6.754, 15.084], [2.22, 1.314, 12.065], [0.279, 1.008, 5.522], [8.892, 2.256, 8.949], [8.564, 8.702, 9.134], [3.622, 2.554, 5.728], [1.716, 7.579, 9.879], [4.76, 1.11, 11.616], [7.053, 8.647, 11.461], [6.201, 0.14, 6.054], [4.479, 6.776, 8.721], [0.03, 7.231, 13.137], [0.641, 1.571, 10.016], [4.22, 1.172, 8.374], [3.167, 0.928, 9.584], [7.399, 4.626, 5.117], [4.439, 8.884, 5.179], [8.222, 4.952, 7.564], [5.248, 6.187, 5.082], [5.656, 1.328, 9.102], [1.017, 6.368, 7.558], [5.783, 4.693, 5.5], [9.318, 7.638, 8.187], [4.414, 2.574, 17.239], [-0.025, 4.624, 11.239], [3.019, 9.459, 11.418], [3.304, 0.537, 11.159], [10.152, 0.7, 12.2], [8.778, 4.847, 6.017], [6.382, 9.908, 10.733], [7.301, 9.563, 6.557], [8.658, 9.953, 5.778], [0.579, 3.315, 12.001], [2.973, 6.802, 12.029], [10.303, 7.266, 6.942], [7.319, 1.92, 11.051], [10.142, 0.188, 7.873], [4.367, 7.405, 7.248], [8.042, 3.034, 10.09], [7.586, 9.566, 8.159], [0.325, 8.695, 6.289], [10.347, 1.604, 8.64], [0.586, 2.57, 6.014], [8.974, 4.116, 10.862], [6.732, 8.081, 6.154], [9.46, 9.683, 10.111], [4.302, 7.846, 9.907], [8.2, 9.174, 20.635], [4.7, 6.452, 20.835], [1.201, 7.926, 22.22], [4.894, 7.998, 16.909], [2.942, 1.53, 22.644], [-0.553, 0.089, 21.114], [4.693, 3.922, 20.638], [-0.553, 5.338, 21.121], [6.536, 2.759, 18.577], [4.702, 7.925, 22.225], [3.003, 4.909, 18.928], [9.883, 4.482, 14.915], [6.448, 0.088, 21.122], [0.829, 5.309, 17.023], [6.446, 1.527, 22.649], [6.52, 7.921, 18.85], [-0.55, 9.221, 22.588], [1.198, 6.451, 20.832], [9.185, 7.271, 14.121], [8.249, 3.854, 18.402], [1.197, 1.202, 20.828], [7.936, 8.172, 16.768], [8.194, 2.674, 22.225], [1.03, 9.228, 18.513], [2.97, 9.997, 18.848], [6.507, 5.278, 18.919], [6.311, 1.612, 16.897], [9.847, 9.647, 15.356], [1.195, 2.673, 22.222], [6.453, 9.221, 22.598], [9.678, 1.786, 14.877], [8.464, 5.623, 17.015], [2.95, 6.781, 22.644], [2.355, 2.144, 18.766], [4.8, 0.095, 16.952], [4.817, 4.078, 18.444], [9.734, 1.183, 16.705], [2.838, 1.332, 17.09], [-0.553, 1.526, 22.645], [2.948, 5.338, 21.119], [8.199, 6.452, 20.834], [1.281, 9.112, 15.335], [1.24, 3.768, 18.473], [8.197, 1.204, 20.832], [4.714, 9.248, 15.307], [9.945, 7.845, 18.466], [2.952, 9.224, 22.596], [-0.549, 6.779, 22.649], [1.044, 0.182, 16.983], [8.162, 9.226, 18.48], [4.705, 9.172, 20.639], [4.698, 1.2, 20.835], [2.218, 4.934, 14.421], [8.201, 7.925, 22.222], [6.447, 5.337, 21.123], [9.924, 5.086, 19.072], [1.636, 8.14, 16.946], [2.947, 0.088, 21.118], [6.438, 3.97, 22.599], [1.204, 9.173, 20.635], [7.982, 0.294, 17.065], [4.694, 2.676, 22.224], [6.433, -0.047, 19.008], [9.881, -0.131, 18.949], [4.916, 9.238, 18.553], [8.189, 3.924, 20.641], [6.452, 6.778, 22.65], [1.195, 3.922, 20.638], [6.52, 6.678, 17.222], [-0.56, 3.97, 22.595], [2.943, 3.973, 22.596], [5.434, 4.959, 16.623], [8.453, 5.746, 14.948], [2.92, 10.251, 15.169], [5.848, 2.302, 15.122], [1.589, 2.887, 16.43], [5.621, 4.094, 14.88], [4.761, 5.188, 13.664], [3.026, 6.24, 13.696], [7.448, 4.293, 14.276], [8.071, 2.868, 16.561], [1.077, 4.38, 15.508], [-0.561, 2.654, 18.237], [-0.077, 5.884, 12.264], [4.08, 7.632, 14.328], [8.198, 8.853, 15.029], [5.654, 6.764, 13.683], [1.322, 7.424, 14.119], [8.671, 3.166, 14.878], [-0.468, 6.254, 17.745], [8.206, 9.348, 12.432], [6.538, 9.567, 14.722]]}, "run_times": ["melt and quench of 2 cells with the learned potential PET-MAD, 64 runs (164 atoms): 2,013 to 5,082 s each on 4 vCPUs (AMD EPYC, Intel Xeon).", "r²SCAN relaxation, 128 runs (164 atoms): 107 to 628 s each on 16 vCPUs (AMD EPYC, Intel Xeon).", "HSE06 single point, 4 runs (164 atoms): 346 to 918 s each on 16 vCPUs (AMD EPYC, Intel Xeon)."]}